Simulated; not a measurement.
{"formula": "BaNbSbO6", "space_group": "P-31c", "property": "band gap under pressure", "method": {"name": "r²SCAN, from cells of slightly less and more volume with the shape and atoms relaxed, at 0 K", "program": "dft", "known_error": "In our tests of r²SCAN on nine mostly stiff crystals without moments, the gap's dE/d ln V was on average 1.0 eV from the measured one and its dE/dP 7 meV per GPa, though a soft crystal's error per GPa can be many times that."}, "notes": ["The slopes leave out spin–orbit coupling, which can change them.", "The remaining notes are on the crystal's structure and ground state.", "In a wide-gap oxide of Ti, V, Nb, Ta, Mo or W, the gap in r²SCAN is typically 0 to 15% below the measured edge of absorption, by our tests."], "caution": "Some of these results are doubtful; see the notes after them.", "values": {"gap_slope_with_pressure_meV_per_GPa": 10.7, "gap_slope_with_log_volume_eV": -0.87, "least_direct_gap_slope_with_log_volume_eV": -0.87, "hydrostatic_bulk_modulus_GPa": 81.8}, "structure": {"cell": {"a": 5.368, "c": 11.401}, "sites": [["Ba", "2b", 0, 0, 0], ["Nb", "2c", "1/3", "2/3", 0.25], ["Sb", "2d", "2/3", "1/3", 0.25], ["O", "12i", 0.0012, 0.393, 0.6523]], "relaxed_in": "r²SCAN", "starting_structure": "a calculated one from the Alexandria database"}, "ground_state": {"method": "r²SCAN", "program": "dft", "energy_above_hull_meV_per_atom": 47, "band_gap_eV": 3.15, "band_gap_with_spin_orbit_eV": 3.14, "magnetic_order": "none"}, "notes_on_the_results": {"notes": ["With 2% less and more volume (steps of 0.02 in ln V), and the shape and atoms relaxed, the pressure changes by +1.71 and −1.57 GPa, which is a bulk modulus of 81.8 GPa. Each 1% of volume changes a by 0.15% and c by 0.70%.", "The r²SCAN gap changes by +17 meV when squeezed and by −18 meV when stretched, so dE/d ln V is −0.87 eV and dE/dP is 10.7 meV per GPa.", "The gap stays direct, so the least direct gap has nearly the same slope.", "A slope of under 1 eV in the volume is within the method's error, so even its sign is unsure."]}, "run_times": {"this_property": ["r²SCAN relaxation in a fixed cell, 5 runs (18 atoms, 196 k-points): from 6 s (2 steps) to 35 s (3 steps) on 16 vCPUs, summing to 83 s.", "r²SCAN single point with band energies, 3 runs (18 atoms, 48 k-points, bands at 30 k-points): 18 to 19 s each on 4 vCPUs (Intel Xeon), summing to 56 s.", "Together these used 26 vCPU-minutes."]}}